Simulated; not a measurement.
{"formula": "La3RuSi3", "space_group": "C2/m", "property": "Mössbauer parameters", "of": {"nucleus": "99Ru"}, "method": {"name": "r²SCAN", "program": "dft", "known_error": "In our tests its isomer shifts missed 11 measured ones by 0.06 mm/s on average, of a range of 1.9."}, "notes": ["The parameters are for atoms at rest. Velocities are for the γ ray of 89.4 keV. The coupling is eQVzz, for the excited level's tabulated quadrupole moment Q of +231 mb (Stone, IAEA, INDC(NDS)-0833, 2021).", "The hyperfine field rests on the calculated magnetic order, leaves out its orbital and dipolar parts, which can be as large, and isn't given as a value. In our tests on two oxides, with parallel spins, it was 0.9 and 2.9 times the measured one.", "The isomer shift is against Ru metal, from the density at the nucleus by a straight line that is fitted to the measured shifts of 11 sites. Four of those are complex ions, which we calculated in salts of our own choice. We haven't compared this nucleus's calculated couplings with measured ones.", "The gradients are those of the magnetic state, whose order, uneven filling of the orbitals or slight distortion can give a site a gradient or an asymmetry that the structure's symmetry forbids.", "The remaining notes are on the crystal's structure and ground state.", "r²SCAN can give a metal moments that are too large, or that the real one lacks, and can choose the wrong order."], "caution": "The crystal's structure or ground state is in some doubt; see the notes after the results.", "structure": {"cell": {"a": 11.555, "b": 4.371, "c": 14.252, "beta": 112.45}, "sites": [["La", "4i", 0.0218, 0, 0.3789], ["La", "4i", 0.104, 0, 0.9202], ["La", "4i", 0.2494, 0, 0.2256], ["Ru", "4i", 0.2598, 0, 0.5836], ["Si", "4i", 0.3369, 0, 0.4516], ["Si", "4i", 0.4013, 0, 0.9245], ["Si", "4i", 0.434, 0, 0.7572]], "relaxed_in": "r²SCAN", "starting_structure": "a calculated one from the Alexandria database"}, "values": {"sites": {"Ru": {"isomer_shift_mm_per_s": -0.31, "quadrupole_coupling_mm_per_s": -0.28, "Vzz_1e21_V_per_m2": -3.59, "asymmetry": 0.63, "Vzz_axis": "at 83° to its shortest bond (to Si)", "contact_hyperfine_field_T": null}}}, "ground_state": {"method": "r²SCAN", "program": "dft", "energy_above_hull_meV_per_atom": 44, "magnetic_order": "antiferromagnetic", "kind_of_order_is_decided_in_this_method": false}, "notes_on_the_results": {"notes": ["At Ru the calculation gives a contact hyperfine field of size 0.6 T.", "By Löwdin's projections, Ru's d orbitals hold 7.46 electrons, and dxy + dx²−y² − (dxz + dyz)/2 − dz² is −0.15, with z along the axis of Vzz. These counts move charge from anions to cations, so they compare only between sites with like neighbours, and to about 0.03 electron. A positive imbalance makes Vzz more positive, but uneven p orbitals, which aren't counted, often outweigh it.", "The remaining notes are on the crystal's structure and ground state.", "The magnetic order is undecided, since the lowest states are too close to rank with confidence."]}, "run_times": {"this_property": ["r²SCAN single point with electric field gradients, 2 runs (28 atoms, spin-polarised): 73 s (80 k-points) and 96 s (144 k-points) on 16 vCPUs (AMD EPYC).", "r²SCAN single point (28 atoms, 144 k-points, spin-polarised): 2.0 min on 16 vCPUs (AMD EPYC).", "Together these used 78 vCPU-minutes."]}}